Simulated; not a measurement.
{"material": "amorphous Sb₃₃Si₂₅Te₃₁Se₁₁", "family": "selector and phase-change alloys", "design": {"base": "Sb", "second": "Se", "second_percent": 11, "third": "Si", "third_percent": 25, "fourth": "Te", "fourth_percent": 31}, "nominal_atomic_percent": {"Sb": 33.0, "Se": 11.0, "Si": 25.0, "Te": 31.0}, "method": "A learned potential (a NEP) cooled 6 melts of about 100 atoms (starting temperature 1200 K) at 0.7 K/ps, under 0.3 GPa, and another, PET-MAD, annealed them. r²SCAN+rVV10 then relaxed each glass's atoms and volume at 0 K. The melts were cooled under a load, which was chosen to bring six trial glasses near their measured densities. So fast a quench leaves more disorder than a real glass has, and the composition may really crystallise or unmix. VASP then calculated the cells in r²SCAN+rVV10 at one k-point, without spin. A cell counts as relaxed if no force is over 0.15 eV/Å. A learned potential proposes how the ions follow a strain or a field, and directions in which it slides are pinned. That can leave one cell's modulus a fifth too high. The moduli are Voigt's averages, an upper bound. Neighbours are counted within 0.4 Å of the sum of their covalent radii but not across four-membered rings, and their means are over the atoms. The mean bond length averages each kind of bond's median. The formation energy is from the elements' crystals and molecules, whose runs had their own cutoff and k-meshes, with no correction. The electrons' responses are plain r²SCAN's. The spectrum is of independent electrons on a finer mesh, with the empty bands raised by HSE06's shift. Tauc's line is fitted where α is 100,000 to 400,000 per cm. The index is at 1550 nm, from that spectrum alone. The index leaves out the defects' absorption, below the Tauc gap or under 0.25 eV in r²SCAN. A nearly gapless cell's index can be a fifth from the others'.", "check_against_measurements": {"summary": "Against measurements on chalcogenide films and glasses, this method's mean error, and its root-mean-square error in a change, were: density 3% low and 4% (32 cases, and 1 with no value); Young's modulus 14% low and 20% (32 cases); index 7% high and 11% (18 cases); dielectric constant κ 4% high and 24% (8 cases, and 2 with no value); Tauc gap 22% low and 29% (27 cases). Over amorphous materials of all sorts, they were 1% high and 2% for 50 bond lengths, and 1% high and 13% for 53 coordination numbers. Between like materials the Tauc gap did no better than predicting no change. There were too few cases to judge dielectric constant κ. No formation energy or thermal conductivity was compared.", "properties": {"density": {"bar": "met", "least_change_taken_as_resolved": "10%"}, "Young's modulus": {"bar": "missed, with an error in a change of 20%, against a bar of 13% and 44% for predicting no change", "least_change_taken_as_resolved": "22%"}, "refractive index": {"bar": "missed, with an error in a change of 11%, against a bar of 3.5% and 22% for predicting no change", "least_change_taken_as_resolved": "13%"}, "mean bond length": {"bar": "missed, with an error in a change of 2.7% among films, against a bar of 2% and 22% for predicting no change", "least_change_taken_as_resolved": "4%"}, "mean coordination number": {"bar": "missed, with an error in a change of 13% (15% among films), against a bar of 10% and 69% for predicting no change", "least_change_taken_as_resolved": "17%"}}, "failed": {"Tauc gap, between like materials": "an error in a change of 29%, against a bar of 9% and 24% for predicting no change"}}, "remarks": ["Tauc's line is fitted to the cells' mean r²SCAN spectrum of independent electrons, raised by that much, where α is 100,000 to 400,000 cm⁻¹."], "density_g_per_cm3": {"mean": 4.926, "standard_error": 0.032, "cells": 5}, "youngs_modulus_gpa": {"mean": 25.619, "standard_error": 0.895, "cells": 5}, "refractive_index": {"mean": 4.136, "standard_error": 0.077, "cells": 4}, "static_dielectric_constant": {"mean": 21.95, "standard_error": 1.603, "cells": 2}, "tauc_gap_ev": {"mean": 0.753, "standard_error": 0.038, "cells": 4}, "mean_coordination": {"mean": 2.879, "standard_error": 0.007, "cells": 5}, "mean_bond_length_angstrom": {"mean": 2.641, "standard_error": 0.003, "cells": 5}, "formation_energy_ev_per_atom": {"mean": 0.005, "standard_error": 0.002, "cells": 5}, "reuss_lower_bound_on_youngs_modulus_gpa": 23.379, "neighbours": {"Sb": {"Sb": {"number": 1.458, "median_distance_angstrom": 2.912}, "Se": {"number": 0.102, "median_distance_angstrom": 2.662}, "Si": {"number": 0.536, "median_distance_angstrom": 2.624}, "Te": {"number": 0.982, "median_distance_angstrom": 2.883}}, "Se": {"Sb": {"number": 0.309, "median_distance_angstrom": 2.662}, "Si": {"number": 1.691, "median_distance_angstrom": 2.304}}, "Si": {"Sb": {"number": 0.706, "median_distance_angstrom": 2.624}, "Se": {"number": 0.738, "median_distance_angstrom": 2.304}, "Si": {"number": 1.333, "median_distance_angstrom": 2.353}, "Te": {"number": 1.222, "median_distance_angstrom": 2.539}}, "Te": {"Sb": {"number": 1.045, "median_distance_angstrom": 2.883}, "Si": {"number": 0.987, "median_distance_angstrom": 2.539}, "Te": {"number": 0.038, "median_distance_angstrom": 2.791}}}, "spectrum": {"note": "Near and below the gap it includes the defect states that so fast a quench leaves.", "photon_energy_ev": [0.3, 0.8, 1.3, 1.8, 2.3, 2.8, 3.3, 3.8], "epsilon_2": [0.0, 2.41, 5.765, 9.385, 12.948, 14.357, 14.638, 13.579]}, "notes_on_the_results": {"remarks": ["Cell 1 gave no response to a field. Its ε∞ was very uneven or far too large, as a level in the gap can make it, and is left out.", "Cell 2 gave no response to a field. Its Born charges missed their sum rule by over 0.1 e an atom, as a stalled run's can, and it is left out.", "Cell 5 gave no relaxation. The relaxation stalled.", "HSE06's highest filled and lowest empty levels at Γ, which may be a defect's, lie 0.69, 0.73, 0.97, 0.75 eV apart in the cells. It puts the six levels on each side of the gap 0.30 eV further apart, on average, than r²SCAN does.", "The cells' own indices are 4.352, 4.119, 4.118, 3.968, and those cells' mean density is 4.917 g/cm³.", "These cells' mean spectrum absorbs at the index's wavelength (α is about 20,000 cm⁻¹), so that figure is the real part."]}, "run_times": ["melt and quench on a learned NEP in LAMMPS, and an anneal on PET-MAD-S 1.6, 6 runs (97 to 103 atoms): 839 to 1,504 s each on 4 vCPUs (AMD EPYC, Intel Xeon).", "r²SCAN+rVV10 relaxation in VASP, 6 runs (97 to 103 atoms): 570 to 1,924 s each on 16 vCPUs (AMD EPYC, Intel Xeon).", "r²SCAN response to a field in VASP, 4 runs (97 to 103 atoms): 1,988 to 3,766 s each on 16 vCPUs (AMD EPYC, Intel Xeon).", "r²SCAN+rVV10 force constants in VASP, 3 runs (97 to 103 atoms): 415 to 897 s each on 16 vCPUs (AMD EPYC, Intel Xeon).", "r²SCAN+rVV10 elastic constants in VASP, 5 runs (97 to 103 atoms): 547 to 1,799 s each on 16 vCPUs (AMD EPYC, Intel Xeon).", "HSE06 levels in VASP, 4 runs (97 to 103 atoms): 178 to 232 s each on 16 vCPUs (AMD EPYC, Intel Xeon).", "r²SCAN optical spectrum in VASP, 4 runs (97 to 103 atoms): 419 to 890 s each on 16 vCPUs (AMD EPYC)."]}